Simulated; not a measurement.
{"formula": "Ca4Mg4Fe3H22", "space_group": "P-43m", "property": "Seebeck coefficient against doping and temperature", "of": {"carriers": "electrons"}, "method": {"name": "Boltzmann equation at a constant relaxation time, on HSE06's bands with spin–orbit coupling, as our own script fitted them to its levels and r²SCAN's", "program": "The DFT code and BoltzTraP2 26.3.1", "known_error": "In our only tests with gaps over 1 eV in r²SCAN, on three oxides and TiCoSb, whose gaps reach 2.2 eV, it fell short of all 14 measured coefficients, typically by a third."}, "notes": ["BoltzTraP2 interpolated the bands from 41 k-points that symmetry leaves distinct, and misses further points near the edges by about 1 meV.", "Each mass is that of one parabolic band with as many electrons and the same conductivity or Seebeck coefficient.", "While one sign of carrier conducts, the coefficient depends on how the relaxation time changes with energy, and not on its length. The second set of values has scattering in proportion to the density of states, which in doped crystals missed measurements by more, nearly always falling short, and sometimes had the wrong sign.", "Doping only moves the Fermi level in the static crystal's bands, which is crude at 10²¹ per cm³. Phonon drag and polarons are left out, and whether the crystal can be so doped or so heated isn't calculated.", "The remaining notes are on the crystal's structure and ground state.", "The gap in r²SCAN is typically 20 to 30% too narrow, by our tests."], "caution": "Some of these results are doubtful; see the notes after them.", "values": {"net_doping_per_cm3": [1e+18, 1e+19, 1e+20, 1e+21], "seebeck_coefficient_microvolt_per_K": {"300 K": [-540, -347, -186, -73], "600 K": [-679, -482, -292, -130], "900 K": [-744, -546, -350, -170]}, "seebeck_coefficient_with_scattering_by_density_of_states_microvolt_per_K": {"300 K": [-436, -242, -85, -39], "600 K": [-567, -371, -190, -79], "900 K": [-650, -452, -263, -116]}, "conductivity_over_relaxation_time_1e18_per_ohm_m_s": {"300 K": [0.026, 0.26, 2.5, 23], "600 K": [0.024, 0.24, 2.4, 22], "900 K": [0.023, 0.23, 2.3, 22]}, "fermi_level_above_the_conduction_band_bottom_eV": {"300 K": [-0.09, -0.03, 0.05, 0.19], "600 K": [-0.25, -0.13, 0.0, 0.17], "900 K": [-0.44, -0.26, -0.08, 0.14]}, "conductivity_mass_in_electron_masses": {"300 K": [1.1, 1.1, 1.1, 1.2], "600 K": [1.2, 1.2, 1.2, 1.3], "900 K": [1.2, 1.2, 1.3, 1.3]}, "seebeck_mass_in_electron_masses": {"300 K": [1.4, 1.5, 1.8, 2.5], "600 K": [2.1, 2.1, 2.2, 2.5], "900 K": [2.3, 2.3, 2.4, 2.5]}, "highest_power_factor_over_relaxation_time_1e10_W_per_m_K2_s": {"300 K": 12, "600 K": 38, "900 K": 63}, "doping_at_that_power_factor_per_cm3": {"300 K": 6e+20, "600 K": 1e+21, "900 K": 1e+21}, "seebeck_coefficient_at_that_power_factor_microvolt_per_K": {"300 K": -96, "600 K": -130, "900 K": -170}, "with_a_coefficient_of_at_least_100_microvolt_per_K": {"highest_power_factor_over_relaxation_time_1e10_W_per_m_K2_s": {"300 K": 12}, "doping_at_that_power_factor_per_cm3": {"300 K": 5e+20}, "seebeck_coefficient_at_that_power_factor_microvolt_per_K": {"300 K": -101}}, "gap_of_these_bands_eV": 3.79}, "structure": {"cell": {"a": 6.635}, "sites": [["Ca", "4e", 0.2075, 0.2075, 0.2075], ["Mg", "4e", 0.711, 0.711, 0.711], ["Fe", "3c", 0, 0.5, 0.5], ["H", "4e", 0.8712, 0.8712, 0.8712], ["H", "6g", 0.2363, 0.5, 0.5], ["H", "12h", 0.263, 0.5, 0]], "relaxed_in": "r²SCAN", "starting_structure": "a calculated one from the Materials Project"}, "ground_state": {"method": "r²SCAN", "program": "dft", "energy_above_hull_meV_per_atom": 0, "magnetic_order": "none"}, "notes_on_the_results": {"notes": ["The bands are r²SCAN's, corrected by a fit to HSE06's own levels at 44 k-points. Near the edges the fit misses a point that is left out of it by about 9 meV, on average.", "The bands have a gap of 3.79 eV, against a gap of 1.98 eV in r²SCAN with spin–orbit coupling.", "Within 0.3 eV of their bottom, the conduction bands have minima at Γ (one valley) and at Γ (one valley, shared by 2 bands, 0.07 eV higher). Near the valence band's top the fit misses one of HSE06's own levels by 46 meV.", "The highest power factor is sought among the dopings of 10¹⁷ to 10²¹ per cm³ that give the coefficient the carriers' own sign, and leave the Fermi level within 0.5 eV of the gap. At 600 and 900 K it is still rising at one of those limits. At 300 K its coefficient is under 100 μV/K in size, so the carriers' own conduction of heat would leave a poor thermoelectric."]}, "run_times": {"this_property": ["r²SCAN+SOC single point with band energies, 4 runs (33 atoms, 32 k-points): from 14 s (bands at 4 k-points) to 40 s (bands at 43 k-points) on 16 vCPUs (AMD EPYC), summing to 91 s.", "Gaussian-process model of a hybrid's correction to the bands, 4 runs: 2 to 3 s each on 4 vCPUs (AMD EPYC), summing to 9 s.", "HSE06+SOC single point with band energies, 5 runs (33 atoms, 3×3×3 k-mesh, light settings): from 80 s (bands at 6 k-points) to 1.8 min (bands at 9 k-points) on 32 vCPUs, summing to 7.8 min.", "BoltzTraP2, band interpolation and Boltzmann transport (33 atoms, 26 bands, 41 irreducible k-points): 8 s on 4 vCPUs (AMD EPYC).", "BoltzTraP2, band interpolation and search for valleys (33 atoms, 26 bands, 41 irreducible k-points): 4 s on 4 vCPUs (AMD EPYC).", "Together these used 4.6 vCPU-hours."]}}